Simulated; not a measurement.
{"formula": "Y3Sc2Al3O12", "space_group": "Ia-3d", "property": "vacancy", "of": {"defect": "O vacancy", "charge": 0}, "method": {"name": "r²SCAN supercell, relaxed in a fixed cell", "program": "dft", "known_error": "In 25 pure metals the vacancy's energy was 0.3 eV from the measured one on average and up to 1.1 eV off, and O's in twelve oxides 0.8 eV and up to 1.9; no alloy or metallic compound was checked, and of magnetic compounds only two oxides, whose O vacancies were 0.3 and 0.9 eV too high."}, "notes": ["It is in a supercell of 80 atoms that repeats every 10.7 Å.", "In the compound the chemical potential of O is at most its element's, and wherever it is lower, the vacancy costs less by as much.", "Only the neutral defect was calculated, though in a crystal with a gap a charged one may cost less.", "The remaining notes are on the crystal's structure and ground state.", "The gap in r²SCAN is typically 20 to 30% too narrow, by our tests."], "structure": {"cell": {"a": 12.333}, "sites": [["Y", "24c", 0.125, 0, 0.25], ["Sc", "16a", 0, 0, 0], ["Al", "24d", 0.375, 0, 0.25], ["O", "96h", 0.0315, 0.0568, 0.6568]], "relaxed_in": "r²SCAN", "starting_structure": "a calculated one from the Materials Project"}, "values": {"formation_energy_with_its_atom_put_in_its_element_eV": 6.83, "the_same_with_no_atom_moved_eV": 7.0, "element_as": "O₂ molecules", "change_of_net_moment_muB": 0.0}, "ground_state": {"method": "r²SCAN", "program": "dft", "energy_above_hull_meV_per_atom": 0, "magnetic_order": "none"}, "notes_on_the_results": {"notes": ["Relaxing moves the nearest atoms: 1 Al by 0.15 Å inwards; 1 Sc by 0.01 Å outwards.", "The crystal's gap in r²SCAN is 4.96 eV, and the vacancy leaves 2.0 electrons in it, about 2.7 eV above the valence band.", "A learned potential (PET-OMat) gave DFT its first guess, and found no other low minimum by pushing the atoms around this vacancy."]}, "run_times": {"this_property": ["The learned potential PET-OMat, relaxations of a supercell with a vacancy (79 atoms, 1 defect position): 54 s on 16 vCPUs (AMD EPYC).", "r²SCAN relaxation in a fixed cell, 2 runs (2×2×2 k-mesh): 24 s (80 atoms, 4 steps) and 28 s (79 atoms, 6 steps) on 16 vCPUs (AMD EPYC).", "r²SCAN single point, 5 runs: from 9 s (80 atoms, 3×3×3 k-mesh) to 44 s (79 atoms, 3×3×3 k-mesh) on 16 vCPUs (AMD EPYC), summing to 2.2 min.", "r²SCAN single point (80 atoms, 2×2×2 k-mesh): 18 s on 4 vCPUs (Intel Xeon 6975P-C).", "Together these used 65 vCPU-minutes.", "Its runs, timed or not, include those on the perfect crystal, but not any shared ones behind its element's energy."]}}